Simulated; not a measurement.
{"formula": "PbCoPuO6", "space_group": "P-31c", "property": "relaxed structure and formation energy", "method": {"name": "r²SCAN+U (U = 2.3 eV on Co)", "program": "dft", "known_error": "On oxides and halides with a U in our tests, it missed measured formation enthalpies by 0.03 eV per atom and volumes by 1% on average."}, "notes": ["A learned potential took the relaxation's first steps, and DFT finished it. No distortion of lower symmetry was looked for, except any that an order of spins or orbitals brings, so the crystal may be unstable against one.", "The values with spin–orbit coupling rest on a further run, with no atom moved and the spins started along c. All the others leave it out. With Pa to Cm we haven't tested the coupling's effect on the formation energy against measurement, and it can differ much between functionals and between programs.", "The hull is built from a list of measured and predicted phases of these elements, in the same method. Most of those were relaxed by a learned potential and then loosely by DFT, which in a few left the potential's cell as it was.", "The energies of the metals with a U, and of O₂, F₂ and Cl₂, each have a shift that is fitted to measured formation enthalpies.", "The density takes Pu's mass number as 244.", "Our list of phases has no other structure of this formula, so none was compared.", "A partly filled 5f shell has several states in r²SCAN, and a calculation can end in one that is up to 0.1 eV per atom above the lowest, with another gap and another ranking of the magnetic orders.", "The moments on plutonium are the spins alone, without the orbital moment, which opposes the spin and is usually as large or larger. The real moments on plutonium, and their order, may be quite different, or they may vanish.", "Plutonium has no stable isotope, so this crystal is radioactive.", "With spin–orbit coupling a gap in r²SCAN+U is usually too narrow, so it needn't be nearer the real one than the gap without.", "r²SCAN+U can choose the wrong magnetic order, or give one to a crystal that really has none."], "values": {"formation_energy_eV_per_atom": -1.831, "energy_above_hull_meV_per_atom": 89, "band_gap_eV": 1.35, "gap_is_direct": true, "least_direct_gap_eV": 1.35, "density_g_per_cm3": 8.04, "volume_Å3_per_atom": 13.92, "magnetic_order": "antiferromagnetic", "kind_of_order_is_decided_in_this_method": true, "net_moment_μB_per_formula_unit": 0.0, "formation_energy_with_spin_orbit_eV_per_atom": -1.863, "band_gap_with_spin_orbit_eV": 1.04, "dimensions_of_bonding": 3, "is_polar": false, "nearest_neighbours_Å": {"Co–O": 1.92, "Pu–O": 2.01, "Pb–O": 2.51}, "neighbours": {"Pb": "6 O at 2.51 Å [PbO₆ octahedron, angles 81 to 99°]", "Co": "6 O at 1.92 Å [CoO₆ octahedron, angles 84 to 94°]", "Pu": "6 O at 2.01 Å [PuO₆ octahedron, angles 80 to 94°]", "O": "1 Co at 1.92 Å, 1 Pu at 2.01 Å and 1 Pb at 2.51 Å"}, "shortest_distances_of_other_pairs_Å": {"Co–Pu": 2.96}, "lowest_mixture_of_other_formulas": [{"formula": "PbO2", "space_group": "P4_2/mnm", "share_of_atoms": 0.333, "formation_energy_eV_per_atom": -1.063, "structure_is_from": "the Materials Project"}, {"formula": "PuO2", "space_group": "Fm-3m", "share_of_atoms": 0.333, "formation_energy_eV_per_atom": -3.679, "structure_is_from": "the Materials Project"}, {"formula": "Co3O4", "space_group": "Fd-3m", "share_of_atoms": 0.259, "formation_energy_eV_per_atom": -1.309, "structure_is_from": "the Materials Project"}, {"formula": "O2", "share_of_atoms": 0.074}], "energy_above_that_mixture_meV_per_atom": 89}, "structure": {"cell": {"a": 5.129, "c": 10.995}, "sites": [["Pb", "2b", 0, 0, 0], ["Co", "2c", "1/3", "2/3", 0.25], ["Pu", "2d", "2/3", "1/3", 0.25], ["O", "12i", 0.0134, 0.3728, 0.151]], "relaxed_in": "r²SCAN+U (U = 2.3 eV on Co)", "before_relaxation": {"source": "a calculated one from the Alexandria database", "space_group": "P-31c", "cell": {"a": 5.174, "c": 11.11}, "sites": [["Pb", "2b", 0, 0, 0], ["Co", "2c", "1/3", "2/3", 0.25], ["Pu", "2d", "2/3", "1/3", 0.25], ["O", "12i", 0.0129, 0.3736, 0.1506]]}}, "notes_on_the_results": {"notes": ["The lowest orders that were compared lie within 1 meV per magnetic atom of each other, so in this method the crystal would order only below about 10 K, if at all, unless other pairs of spins couple more strongly.", "Through its 6 O, Pb shares corners with 6 Co and 6 Pu. Through its 6 O, Co shares edges with 3 Pu, and corners with 6 Pb. Through its 6 O, Pu shares edges with 3 Co, and corners with 6 Pb.", "The formation energy is relative to fcc Pb, Co's fitted energy, distorted δ-Pu (not its usual form, antiferromagnetic in r²SCAN, unlike the real metal) and O₂'s fitted energy.", "Occupations of the d shells' natural orbitals, out of 1 for each spin, with U = 2.3 eV on Co: Co, majority 0.98 × 2, 0.97, 0.35 × 2 and minority 0.99 × 2, 0.98, 0.34 × 2.", "The band gap is direct, at M. r²SCAN puts the filled 5f levels of plutonium too high and the empty ones too low, so the real gap may be much wider than r²SCAN's, as it was by 1.5 to 2 eV in our tests of three dioxides."]}, "run_times": {"relaxation_and_ground_state": ["The learned potential PET-OMat, first guess at the structure, which DFT may not use (18 atoms): 9 s on 4 vCPUs (Intel Xeon).", "r²SCAN+U single point, 12 runs (18 atoms): from 20 s (48 k-points, light settings) to 97 s (108 k-points, spin-polarised, light settings) on 4 vCPUs (Intel Xeon), summing to 11 min.", "r²SCAN+U single point, 18 runs (spin-polarised): from 16 s (18 atoms, 48 k-points, light settings) to 4.1 min (36 atoms, 48 k-points, light settings) on 16 vCPUs, summing to 17 min.", "r²SCAN+U search for the lowest filling of the orbitals, 2 runs (18 atoms, 12 k-points, spin-polarised, light settings): 3.1 to 5.4 min each on 4 vCPUs (Intel Xeon).", "r²SCAN+U relaxation (18 atoms, 48 k-points, spin-polarised, 5 steps): 31 s on 16 vCPUs (AMD EPYC).", "r²SCAN+U single point with band energies, 2 runs (18 atoms, 256 k-points, spin-polarised): 37 s (bands at 21 k-points) and 43 s (bands at 35 k-points) on 16 vCPUs (AMD EPYC).", "r²SCAN+U single point with band energies (18 atoms, 32 k-points, bands at 8 k-points, spin-polarised): 83 s on 4 vCPUs (Intel Xeon).", "r²SCAN+U+SOC single point with band energies, 2 runs (18 atoms, 32 k-points): 47 s (bands at 8 k-points) and 4.8 min (with a search for the band edges over many further k-points) on 16 vCPUs (AMD EPYC).", "Together these used 7.9 vCPU-hours."]}}